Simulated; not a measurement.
{"formula": "Zr2Rh5AlB2", "space_group": "P4/mbm", "property": "Bader charges", "method": {"name": "r²SCAN, with Bader's analysis of the density", "program": "our DFT code", "known_error": "In our tests on over 100 crystals, our DFT code's and VASP's mean charges of an element differed by 0.01 e in the median, and by about 0.3 e at most, in perchlorates, where our DFT code's match a calculation with all the electrons."}, "notes": ["Sites are numbered by element in the order of the structure's list, and are given only where an element's atoms differ by 0.05 e or more.", "A Bader charge is not an oxidation state: in a salt it's usually smaller, and in an alloy it also counts how the atoms share the space.", "Our own script averages the atoms' charges, and gives any maximum of the density on a bond between two like atoms of a non-metal or metalloid to those atoms.", "Electrons between the atoms, as in an electride, count as an atom's unless the density has a maximum there."], "values": {"mean_charges_e": {"Zr": 1.75, "Rh": -0.97, "Al": 1.78, "B": -0.21}, "charges_of_unlike_sites_e": {"Rh1": -0.62, "Rh2": -1.06}, "mean_basin_volumes_Å3": {"Zr": 12.4, "Rh": 17.5, "Al": 6.7, "B": 7.7}}, "structure": {"cell": {"a": 9.213, "c": 3.164}, "sites": [["Zr", "4g", 0.1757, 0.6757, 0], ["Rh", "2c", 0, 0.5, 0.5], ["Rh", "8j", 0.0701, 0.2172, 0.5], ["Al", "2a", 0, 0, 0], ["B", "4g", 0.3771, 0.8771, 0]], "relaxed_in": "r²SCAN", "starting_structure": "a calculated one from the Alexandria database"}, "ground_state": {"method": "r²SCAN", "program": "our DFT code", "energy_above_hull_meV_per_atom": 48, "magnetic_order": "none"}, "run_times": {"this_property": ["Our DFT code, r²SCAN single point with Bader charges (20 atoms, 324 k-points): 25 s on 16 vCPUs (Intel Xeon)."]}}